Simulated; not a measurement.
{"formula": "W", "space_group": "Pm-3n", "property": "thermal expansion", "method": {"name": "the quasi-harmonic approximation to first order (Grüneisen's relation), by finite displacements in r²SCAN", "program": "The DFT code for the forces and stresses, with our own scripts for the phonons and their sums", "known_error": "In our test of r²SCAN on 24 metals, mostly elements, the mean coefficient near 300 K was typically 10% from the measured one, and nine in ten were within 27%."}, "notes": ["The phonons are frozen waves at 2 special wavevectors, in supercells of up to 16 atoms, with the crystal pulled and pushed by up to 0.8%.", "The modes and the stiffness are kept as at 0 K, so above 300 K a real crystal's coefficient usually rises further than these do.", "The full quasi-harmonic approximation, which lets the crystal soften as it swells, is no surer than the first order. Here it takes each frequency as a straight line in the strain, which raised its value by 1 to 8% in our test on seven cubic crystals.", "In our test, a finer set of wavevectors typically moved the Grüneisen parameter of a group of modes by under 0.1, but by up to 0.4, and its mean frequency by up to 6%.", "Left out are defects, melting and other changes of phase, and any anharmonicity beyond the modes' shift with strain.", "The electrons are smeared by 0.25 eV, which weakens any anomaly that comes from the Fermi surface.", "A mean coefficient is over the directions, and at one temperature unless a range is named. The bulk moduli are Reuss's bound. Those at 0 and 300 K are the static lattice's at those temperatures' volumes, so they have only the softening that comes from swelling. The modes are grouped by frequency, and their Grüneisen parameters are weighted by heat capacity. Those, the thermal pressures and any compliances are at the volume of 0 K with zero-point motion, and the mean coefficient is the thermal pressure over three times the modulus there.", "The values leave out spin–orbit coupling.", "The remaining notes are on the crystal's structure and ground state.", "A real form can lie above another if it is made at high pressure or temperature. DFT can also misrank two forms, as r²SCAN puts rutile above anatase, and hcp Co above bcc."], "structure": {"cell": {"a": 5.054}, "sites": [["W", "2a", 0, 0, 0], ["W", "6c", 0.25, 0, 0.5]], "relaxed_in": "r²SCAN", "starting_structure": "a calculated one from the Open Quantum Materials Database"}, "values": {"mean_linear_expansion_at_300_K_1e-6_per_K": 4.3, "mean_linear_expansion_by_temperature_1e-6_per_K": {"100 K": 2.9, "200 K": 4.0, "300 K": 4.3, "400 K": 4.4, "500 K": 4.5, "700 K": 4.5, "1000 K": 4.5, "1300 K": 4.5}, "mean_linear_expansion_from_300_to_1000_K_1e-6_per_K": 4.5, "fully_quasi_harmonic_expansion_at_300_K_1e-6_per_K": 4.4, "mean_gruneisen_parameter_at_300_K": 1.65, "mean_frequency_by_third_of_the_modes_cm-1": {"lowest": 106, "middle": 156, "highest": 203}, "gruneisen_parameter_by_third_of_the_modes": {"lowest": 1.4, "middle": 1.6, "highest": 2.0}, "part_of_mean_expansion_by_third_of_the_modes_1e-6_per_K": {"lowest": 1.3, "middle": 1.4, "highest": 1.7}, "thermal_pressure_at_300_K_MPa_per_K": 4.1, "zero_point_swelling_percent_of_volume": 0.16, "volume_at_300_K_Å3_per_atom": 16.21, "density_at_300_K_g_per_cm3": 18.83, "static_bulk_modulus_GPa": 315, "bulk_modulus_at_0_K_GPa": 313, "bulk_modulus_at_300_K_GPa": 310, "heat_capacity_at_constant_pressure_at_300_K_J_per_K_mol_atoms": 24.1, "specific_heat_at_300_K_J_per_g_K": 0.131, "electrons_part_of_heat_capacity_J_per_K_mol_atoms": 0.2}, "measured": ["Measured on W (Im-3m): Grüneisen parameter 1.54 (293 K).", "Measured on W (Im-3m): Grüneisen parameter 1.6.", "Measured on W (bcc, Im-3m): Grüneisen parameter 1.62 (298 K, from expansion, compressibility and heat capacity).", "Measured on W (Im-3m): bulk modulus 323.2 GPa (298 K, isothermal).", "Measured on W (Im-3m): bulk modulus 324 GPa.", "Measured: density 19 g/cm³ (β (A15)).", "Measured: density 19.1 g/cm³ (β (A15, Cr3Si type), pycnometric).", "Measured on W (Im-3m): heat capacity 24.5 J/(mol K).", "Measured on W (bcc, Im-3m): heat capacity 24.6 J/(mol K) (293 K).", "Measured on W (bcc, Im-3m): heat capacity 25.4 J/(K·mol of atoms) (293 K).", "Measured on W (phase not stated): linear thermal expansion coefficient 4.5 10⁻⁶/K (mean, mostly over 0-100 C).", "Measured on W (phase not stated): linear thermal expansion coefficient 4.5 10⁻⁶/K (298 K, along fiber axis).", "Measured on W (α, bcc, Im-3m): linear thermal expansion coefficient 4.5 10⁻⁶/K.", "Measured: volume 16.42 Å³/atom (diffraction)."], "ground_state": {"method": "r²SCAN", "program": "dft", "energy_above_hull_meV_per_atom": 111, "magnetic_order": "none"}, "notes_on_the_results": {"notes": ["The wavevectors were chosen by the learned potentials PET-OMAD and PET-MAD, which give 4.6 and 6.0 × 10⁻⁶/K for the mean coefficient, on structures that the potentials relaxed and DFT didn't. In our tests such a set typically missed a denser one's mean coefficient by 1%, and one time in ten by 4%.", "No mode at these wavevectors has a negative Grüneisen parameter.", "In DFT the crystal passes our test of stability at the wavevectors that give these numbers, near the volume that zero-point motion gives it. It is stable throughout the zone in the learned potentials PET-OMAD, PET-MAD and PET-OMat, on structures that the potentials relaxed and DFT didn't.", "A separate calculation of its harmonic spectrum, by frozen waves, found no imaginary mode at its own wavevectors.", "The remaining notes are on the crystal's structure and ground state.", "The crystal lies 111 meV per atom above another structure of this formula, a measured one (COD 9006486) in space group Im-3m."]}, "run_times": {"this_property": ["The learned potential PET-OMAD, relaxation, and quasi-harmonic phonons in supercells (8-atom unit cell): 41 s on 4 vCPUs (Intel Xeon).", "The learned potential PET-MAD, relaxation, and quasi-harmonic phonons in supercells (8-atom unit cell): 70 s on 4 vCPUs (Intel Xeon).", "The learned potential PET-OMat, relaxation, and quasi-harmonic phonons in supercells (8-atom unit cell): 40 s on 4 vCPUs (Intel Xeon).", "r²SCAN single point, 6 runs (8 atoms, 686 k-points): 5 to 7 s each on 4 vCPUs (AMD EPYC), summing to 35 s.", "r²SCAN single point, 10 runs (16 atoms): from 12 s to 22 s (both of those: 100 k-points) on 16 vCPUs (AMD EPYC), summing to 2.6 min.", "Together these used 54 vCPU-minutes."]}}